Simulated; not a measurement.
{"material": "amorphous Ge₆Te₇₇S₁₇", "family": "selector and phase-change alloys", "design": {"base": "Te", "second": "S", "second_percent": 17, "third": "Ge", "third_percent": 6, "fourth": null, "fourth_percent": 0}, "nominal_atomic_percent": {"Ge": 6.0, "S": 17.0, "Te": 77.0}, "method": "One cell of this glass, which learned potentials quenched from the melt and DFT then relaxed. One cell's values scatter about the glass's. The melts were cooled under a load, which was chosen to bring six trial glasses near their measured densities. So fast a quench leaves more disorder than a real glass has, and the composition may really crystallise or unmix. VASP then calculated the cells in r²SCAN+rVV10 at one k-point, without spin. A cell counts as relaxed if no force is over 0.15 eV/Å. A learned potential proposes how the ions follow a strain or a field, and directions in which it slides are pinned. That can leave one cell's modulus a fifth too high. The moduli are Voigt's averages, an upper bound. Neighbours are counted within 0.4 Å of the sum of their covalent radii but not across four-membered rings, and their means are over the atoms. The mean bond length averages each kind of bond's median. The formation energy is from the elements' crystals and molecules, whose runs had their own cutoff and k-meshes, with no correction. The electrons' responses are plain r²SCAN's. The spectrum is of independent electrons on a finer mesh, with the empty bands raised by HSE06's shift. Tauc's line is fitted where α is 100,000 to 400,000 per cm. The index is at 1550 nm, from that spectrum alone. The index leaves out the defects' absorption, below the Tauc gap or under 0.25 eV in r²SCAN. A nearly gapless cell's index can be a fifth from the others'.", "check_against_measurements": {"summary": "Against measurements on chalcogenide films and glasses, this method's mean error, and its root-mean-square error in a change, were: density 3% low and 4% (32 cases, and 1 with no value); Young's modulus 14% low and 20% (32 cases); index 7% high and 11% (18 cases); dielectric constant κ 4% high and 24% (8 cases, and 2 with no value); Tauc gap 22% low and 29% (27 cases). Over amorphous materials of all sorts, they were 1% high and 2% for 50 bond lengths, and 1% high and 13% for 53 coordination numbers. Between like materials the Tauc gap did no better than predicting no change. There were too few cases to judge dielectric constant κ. No formation energy or thermal conductivity was compared.", "properties": {"density": {"bar": "met", "least_change_taken_as_resolved": "10%"}, "Young's modulus": {"bar": "missed, with an error in a change of 20%, against a bar of 13% and 44% for predicting no change", "least_change_taken_as_resolved": "22%"}, "refractive index": {"bar": "missed, with an error in a change of 11%, against a bar of 3.5% and 22% for predicting no change", "least_change_taken_as_resolved": "13%"}, "mean bond length": {"bar": "missed, with an error in a change of 2.7% among films, against a bar of 2% and 22% for predicting no change", "least_change_taken_as_resolved": "4%"}, "mean coordination number": {"bar": "missed, with an error in a change of 13% (15% among films), against a bar of 10% and 69% for predicting no change", "least_change_taken_as_resolved": "17%"}}, "failed": {"Tauc gap, between like materials": "an error in a change of 29%, against a bar of 9% and 24% for predicting no change"}}, "atoms_in_the_cell": {"Ge": 6, "S": 17, "Te": 77}, "density_g_per_cm3": 5.175, "youngs_modulus_gpa": 18.51, "mean_coordination": 2.32, "mean_bond_length_angstrom": 2.679, "formation_energy_ev_per_atom": 0.065, "bulk_modulus_gpa": 15.109, "shear_modulus_gpa": 7.142, "failures": [], "structure_from_the_learned_potential": {"cubic_cell_side_angstrom": 14.939, "positions_angstrom": {"Ge": [[10.945, 7.839, 9.497], [4.009, 7.153, 6.646], [8.307, 11.155, 6.47], [4.667, 7.338, 3.09], [8.134, 9.85, 9.094], [5.333, 10.054, 4.775]], "S": [[6.195, 9.215, 9.89], [6.49, 8.374, 3.886], [5.291, 5.974, 1.438], [8.362, 12.014, 8.534], [3.836, 6.035, 4.695], [12.455, 7.417, 0.219], [6.549, 11.845, 5.291], [1.971, 6.888, 7.481], [12.451, 14.48, 10.997], [6.398, 8.614, 13.702], [7.708, 1.898, 8.948], [8.444, 13.671, 2.465], [4.292, 9.394, 6.632], [10.133, 11.78, 5.334], [8.264, 8.992, 7.015], [9.729, 9.374, 10.607], [4.016, 10.957, 3.265]], "Te": [[5.999, 0.585, 5.156], [5.732, 12.571, 14.504], [10.858, 5.616, 0.398], [9.592, 14.105, 4.961], [3.075, 6.453, 12.947], [8.897, 2.499, 11.384], [10.546, 2.099, 13.712], [8.11, 11.246, 1.383], [0.289, 9.749, 13.408], [3.892, 2.145, 2.685], [0.341, 5.718, 4.736], [0.444, 12.854, 5.965], [4.942, 14.874, 11.115], [2.422, 0.657, 7.841], [11.95, 8.912, 13.297], [8.844, 5.292, 4.674], [13.307, 13.333, 4.152], [8.646, 8.978, 14.548], [5.696, 3.752, 6.392], [10.874, 0.228, 7.392], [12.982, 7.278, 11.039], [6.276, 14.894, 2.413], [13.709, 5.843, 8.406], [1.996, 14.085, 13.847], [5.136, 1.701, 8.241], [8.294, 14.639, 11.238], [11.393, 12.235, 11.323], [12.389, 11.423, 8.222], [14.281, 12.765, 1.528], [14.382, 9.902, 1.789], [2.98, 10.142, 12.8], [3.156, 12.132, 0.482], [5.594, 3.33, 11.75], [11.099, 13.003, 13.992], [2.868, 2.763, 0.142], [8.558, 14.264, 13.94], [10.499, 8.694, 3.649], [2.195, 0.889, 10.742], [14.665, 12.69, 13.251], [9.08, 2.33, 7.042], [1.103, 12.67, 9.69], [2.391, 6.674, 9.999], [4.822, 12.479, 9.828], [6.07, 10.817, 11.878], [8.442, 3.18, 0.769], [0.234, 3.392, 1.131], [0.948, 10.123, 5.854], [5.847, 2.024, 14.14], [2.704, 9.454, 10.078], [5.9, 5.993, 7.999], [10.208, 2.748, 3.072], [13.874, 0.922, 0.415], [6.374, 6.222, 12.682], [2.689, 8.877, 2.381], [2.713, 3.721, 11.839], [10.813, 10.649, 1.689], [12.399, 2.68, 5.686], [0.946, 6.432, 1.827], [12.956, 4.638, 3.673], [9.572, 5.715, 8.94], [13.811, 14.282, 9.031], [2.112, 14.827, 3.079], [11.968, 8.791, 7.285], [11.939, 4.372, 12.64], [9.006, 5.742, 11.875], [13.677, 9.367, 4.442], [14.659, 10.266, 9.5], [11.065, 5.783, 6.329], [8.951, 6.91, 2.145], [6.298, 4.111, 2.636], [0.487, 6.722, 13.894], [13.733, 3.16, 9.073], [14.321, 3.125, 11.777], [1.461, 3.35, 5.836], [3.519, 14.131, 5.361], [14.823, 1.343, 4.773], [11.574, 0.455, 1.944]]}}, "structure_relaxed_by_dft": {"cubic_cell_side_angstrom": 15.136, "positions_angstrom": {"Ge": [[11.021, 8.068, 9.716], [4.091, 7.294, 6.733], [8.272, 11.279, 6.439], [4.475, 7.344, 3.115], [8.227, 10.157, 9.167], [5.273, 10.151, 4.66]], "S": [[6.371, 9.543, 10.223], [6.351, 8.383, 3.794], [4.918, 5.927, 1.449], [8.249, 12.284, 8.457], [3.759, 6.082, 4.851], [12.658, 7.606, 0.105], [6.626, 11.894, 5.076], [2.171, 6.945, 7.785], [12.664, 14.671, 10.726], [6.287, 8.558, 14.185], [7.8, 1.598, 9.032], [8.577, 13.919, 2.322], [4.279, 9.547, 6.593], [10.175, 11.837, 5.376], [8.228, 9.157, 7.148], [9.889, 9.786, 10.654], [3.944, 11.03, 3.168]], "Te": [[6.181, 0.635, 5.386], [5.683, 13.581, 14.587], [11.061, 5.7, 0.333], [9.783, 14.19, 5.018], [3.193, 6.668, 13.278], [9.083, 2.296, 11.192], [10.641, 2.073, 13.88], [8.077, 11.526, 1.376], [0.38, 10.122, 13.588], [4.16, 2.332, 3.025], [0.487, 5.748, 4.955], [0.883, 12.657, 6.177], [4.861, 0.14, 11.091], [2.549, 0.564, 7.957], [12.034, 9.21, 13.542], [9.393, 4.858, 4.668], [13.173, 13.787, 3.697], [8.479, 9.053, 14.926], [5.953, 3.93, 6.453], [10.891, 0.324, 7.357], [13.03, 7.716, 11.384], [6.403, 15.067, 2.57], [14.077, 5.669, 8.709], [1.999, 14.366, 13.54], [5.235, 1.758, 8.566], [8.358, 14.72, 11.433], [11.517, 12.466, 11.152], [12.387, 11.406, 7.983], [0.122, 12.576, 2.398], [14.187, 10.084, 1.865], [3.047, 10.241, 12.912], [3.235, 12.999, 0.541], [5.77, 3.135, 12.404], [11.495, 13.1, 13.83], [2.943, 2.633, 0.499], [8.949, 14.436, 14.079], [10.377, 8.84, 3.513], [2.111, 1.037, 10.821], [14.997, 12.821, 12.725], [8.556, 3.128, 6.97], [0.898, 12.772, 9.155], [2.704, 6.768, 10.261], [4.574, 12.769, 9.92], [6.197, 11.425, 11.767], [8.8, 3.339, 0.643], [0.282, 3.256, 0.989], [0.988, 9.977, 5.695], [6.155, 1.447, 14.699], [2.672, 9.612, 10.268], [6.144, 6.296, 7.955], [10.421, 2.596, 3.287], [14.484, 0.632, 0.24], [6.558, 6.207, 13.235], [2.512, 8.859, 2.381], [3.067, 3.898, 12.313], [10.797, 10.839, 1.606], [12.213, 2.139, 5.642], [0.825, 6.412, 1.787], [12.976, 5.269, 4.527], [9.367, 6.045, 9.649], [13.635, 14.435, 8.568], [2.247, 0.071, 3.434], [11.961, 8.667, 7.339], [12.146, 4.288, 12.825], [9.171, 6.093, 12.439], [13.718, 9.362, 4.566], [14.614, 10.414, 9.388], [11.83, 5.416, 7.132], [9.01, 6.979, 1.959], [6.344, 4.344, 2.583], [0.584, 6.877, 14.145], [14.278, 2.942, 9.38], [14.538, 3.035, 12.113], [1.323, 3.3, 6.196], [3.821, 14.228, 5.574], [15.132, 1.271, 4.841], [12.111, 0.221, 1.603]]}}, "run_times": ["melt and quench on a learned NEP in LAMMPS, and an anneal on PET-MAD-S 1.6, 6 runs (100 atoms): 640 to 711 s each on 4 vCPUs (Intel Xeon).", "r²SCAN+rVV10 relaxation in VASP, 6 runs (100 atoms): 978 to 3,726 s each on 16 vCPUs (AMD EPYC, Intel Xeon).", "r²SCAN response to a field in VASP, with no result, 3 runs: 71 to 133 s each on 16 vCPUs (AMD EPYC, Intel Xeon).", "r²SCAN+rVV10 elastic constants in VASP, with no result: 313 s on 16 vCPUs (Intel Xeon).", "HSE06 levels in VASP, 4 runs (100 atoms): 212 to 279 s each on 16 vCPUs (AMD EPYC, Intel Xeon).", "r²SCAN optical spectrum in VASP, 4 runs (100 atoms): 581 to 889 s each on 16 vCPUs (AMD EPYC, Intel Xeon).", "r²SCAN+rVV10 elastic constants in VASP, 5 runs (100 atoms): 1,468 to 3,321 s each on 16 vCPUs (AMD EPYC, Intel Xeon).", "r²SCAN response to a field in VASP (100 atoms): 9,027 s on 16 vCPUs (AMD EPYC)."]}